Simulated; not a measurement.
{"formula": "TlLaW2O8", "space_group": "C2/m", "property": "refractive index and optical absorption", "method": {"name": "r²SCAN by independent particles, moved to HSE06's gap, without excitons, local fields, phonons or spin–orbit coupling", "program": "dft", "known_error": "In our tests on 54 crystals with direct gaps over 1.2 eV, it missed the refractive index measured below the gap by 3% on average, while Abbe numbers were about a quarter too high, and absorption near the edge was often only half the measured."}, "notes": ["If p, d or f levels of Tl and W form a band edge, spin–orbit coupling mixes them, which can brighten a weak or forbidden transition, though not one that parity forbids, and can shrink the spread between polarisations. r²SCAN misplaces the f levels of La, so the transitions from or to them are unreliable.", "The onsets share the error of HSE06's gap. In our tests on 35 oxides of early transition metals to which it gave over 4 eV, HSE06's gap was always wider than the measured one, mostly an edge of absorption, by 1.0 eV on average.", "Coordinates of k are in the reciprocal axes of the conventional cell.", "The remaining notes are on the crystal's structure and ground state.", "In a wide-gap oxide of Ti, V, Nb, Ta, Mo or W, the gap in r²SCAN is typically 0 to 15% below the measured edge of absorption, by our tests."], "caution": "Some of these results are doubtful; see the notes after them.", "structure": {"cell": {"a": 10.297, "b": 11.002, "c": 7.673, "beta": 125.9}, "sites": [["Tl", "4i", 0.1867, 0, 0.5295], ["La", "4g", 0, 0.1968, 0], ["W", "4h", 0, 0.3365, 0.5], ["W", "4i", 0.3032, 0, 0.0664], ["O", "4i", 0.0834, 0, 0.91], ["O", "4i", 0.4825, 0, 0.6534], ["O", "8j", 0.0449, 0.2396, 0.3575], ["O", "8j", 0.1657, 0.3745, 0.0514], ["O", "8j", 0.2155, 0.3754, 0.7311]], "relaxed_in": "r²SCAN", "starting_structure": "a guess, made by putting other elements into another crystal's structure, and relaxing or resizing it with learned potentials"}, "values": {"refractive_index_at_long_wavelengths": 2.17, "electronic_permittivity": 4.72, "refractive_index_at_589_nm": 2.24, "refractive_index_at_589_nm_by_polarisation": {"along b": 2.21, "at 22° from c": 2.22, "at 14° from a": 2.3}, "birefringence_at_long_wavelengths": 0.075, "birefringence_at_589_nm": 0.093, "abbe_number": 24, "onset_of_direct_absorption_at_1_per_μm_eV": 4.25, "onset_above_band_gap_eV": 0.23, "onset_of_direct_absorption_at_10_per_μm_eV": 4.56, "direct_absorption_at_589_nm_per_μm": 0, "efficiency_of_an_ideal_solar_cell_0.5_μm_thick_by_direct_absorption_percent": 0.0}, "ground_state": {"method": "r²SCAN", "program": "dft", "energy_above_hull_meV_per_atom": 0, "magnetic_order": "none"}, "notes_on_the_results": {"notes": ["Every transition is moved up by 0.72 eV, which makes the least direct gap 4.07 eV, as in HSE06. The band gap in HSE06 is 4.03 eV, and without phonons nothing is absorbed between the two.", "The transition across r²SCAN's least direct gap, at the zone-boundary point k = (0, 0, 0.5), is forbidden or nearly so: its Kane energy 2|p|²/m is under 0.01 eV. The first transition at that point whose mean Kane energy is 1 eV or more lies 1.11 eV higher.", "Some polarisation reaches 1 per μm at 4.22 eV, and at 4.36 eV all of them do, a spread of 0.13 eV. The first polarisation lies nearly perpendicular to the bc plane and the last at 9° from c, 85° apart.", "Up to 11 eV, the mean ε₂, smoothed by 0.1 eV, has a peak of 7.9 at 6.0 eV.", "Spin–orbit coupling, which is left out, narrows the least direct gap by 0.07 eV, and may move the onsets by as much."]}, "run_times": {"this_property": ["HSE06 single point with band energies (24 atoms, 16 k-points, bands at 4 k-points): 37 s on 16 vCPUs (Intel Xeon).", "r²SCAN single point with independent-particle optics (24 atoms, 60 k-points, 219 bands, k·p interpolation between the k-points): 4.1 min on 4 vCPUs (Intel Xeon).", "r²SCAN single point with independent-particle optics (24 atoms, 60 k-points, 1 k-point for the optics, 83 empty bands): 70 s on 4 vCPUs (Intel Xeon).", "Together these used 31 vCPU-minutes."]}}